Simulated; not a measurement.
{"material": "CuZn(110) on HfN(001) (rock salt structure)", "family": "metal films on conducting carbides and nitrides", "design": {"metal": "CuZn(110)", "substrate": "HfN(001)"}, "interface": "CuZn(110) on HfN(001) (rock salt structure)", "metal_structure": "caesium chloride", "model": "A clean film on a clean face, at 0 K. It is strained to a common cell with at least six of its atoms to a layer, and never to a smaller one or a multiple of that, even where the two lattices match, so it usually meets the face at many different sites. The work of adhesion is the work to part them, or twice the metal's surface energy if that is less. The contact angle follows from it by the Young–Dupré equation.", "method": "r²SCAN+rVV10 with PAW at 450 eV, in the DFT code. The learned potential PET-MAD searched for the face's reconstruction and the film's placing, and DFT relaxed the lowest that it found, with the ceramic's lower half held and the film's outer layers rigid. There is no dipole correction. Each material's crystal and surface energy, and an insulator's band edges, were calculated once beforehand, and aren't among this design's timed runs.", "check_against_measurements": {"summary": "The work of adhesion was compared with published wetting, mostly read at second hand (Samsonov 1980, Xiao 1996, Nicholas 1998, Frage 2002, and others). Nearly all is of liquid drops, whose works were divided by 0.78, the median ratio of the liquids' measured tensions to the calculated surface energies. Only six pairs on these crystals were scored, too few for a verdict. Changes between Ag, Cu, Co and Ni on TiN were 0.89 J/m² off, against 1.68 for predicting none. The one change of substrate was 2.7 J/m² off, against a single doubtful angle for Co on ZrN, so the least change is supported only for a change of metal. On TiN and TiC, Ag, Cu, Co and Sn came out 0.5 to 1.2 J/m² too high. Pairs that reacted in the laboratory or were disputed were left out, though some are allowed here, such as Co on TiC. The angle was not scored, and the height is unchecked. Those six are all on the rock salt structure. Two that were found later, Cu on Mo₂C and Ag on Ti₂SnC, were missed by 0.1 and 0.2 J/m². The second was calculated to wet fully, so its value is just twice silver's surface energy. The other structures are unchecked, as are films of Sb, Bi and compounds.", "properties": {"work of adhesion": {"bar": "missed, with an error in a change of 1.30 J/m² where at most 0.45 was allowed, on 4 independent changes where 8 were needed", "least_change_taken_as_resolved": "1.5 J/m²"}}}, "warnings": ["The film is perfectly ordered, and none of its elements is let gather at a face. Its contact angle is only formal."], "work_of_adhesion_J_per_m2": 2.49, "work_to_part_J_per_m2": 2.49, "work_to_part_before_sides_relax_J_per_m2": 3.25, "work_to_part_by_PET_MAD_J_per_m2": 1.61, "given_back_as_sides_relax_J_per_m2": {"film": 0.15, "ceramic": 0.61}, "contact_angle_degrees": 57, "metal_surface_energy_J_per_m2": 1.61, "ceramic_surface_energy_mean_of_both_faces_J_per_m2": 2.04, "first_layer_above_highest_ceramic_atom_angstrom": 2.53, "first_layer_to_nearest_ceramic_atom": {"Cu–N": {"least_angstrom": 2.24, "mean_angstrom": 3.04, "film_atoms": 5, "film_atoms_near_the_least": 1, "near_means_within_angstrom": 0.35}, "Cu–Hf": {"least_angstrom": 2.76, "mean_angstrom": 2.84, "film_atoms": 5, "film_atoms_near_the_least": 5, "near_means_within_angstrom": 0.35}, "Zn–N": {"least_angstrom": 2.84, "mean_angstrom": 3.15, "film_atoms": 5, "film_atoms_near_the_least": 2, "near_means_within_angstrom": 0.35}, "Zn–Hf": {"least_angstrom": 2.8, "mean_angstrom": 2.94, "film_atoms": 5, "film_atoms_near_the_least": 5, "near_means_within_angstrom": 0.35}}, "in_the_top_angstrom_of_a_cell_of_the_bare_face": "1 N and 1 Hf", "area_angstrom2": 61.2, "film_principal_strains": [0.0422, -0.0174], "angle_as_laid_between_film_shortest_in_plane_bond_and_face_shortest_repeat_degrees": 7.1, "k_mesh": [4, 3, 1], "crystals": ["CuZn is indexed in Pm-3m, with a = 2.906 Å, as DFT relaxed it. It started from the Crystallography Open Database's entry 9008814, which PET-MAD relaxed first."], "structure_relaxed_by_PET_MAD": {"cell_angstrom": [[3.193, 6.385, 0.0], [-6.385, 6.385, 0.0], [0.0, 0.0, 26.865]], "elements": ["N", "N", "N", "N", "N", "N", "Hf", "Hf", "Hf", "Hf", "Hf", "Hf", "N", "N", "N", "N", "N", "N", "Hf", "Hf", "Hf", "Hf", "Hf", "Hf", "N", "N", "N", "N", "N", "N", "Hf", "Hf", "Hf", "Hf", "Hf", "Hf", "N", "N", "N", "N", "N", "N", "Hf", "Hf", "Hf", "Hf", "Hf", "Hf", "Zn", "Zn", "Zn", "Zn", "Zn", "Cu", "Cu", "Cu", "Cu", "Cu", "Zn", "Zn", "Zn", "Zn", "Zn", "Cu", "Cu", "Cu", "Cu", "Cu", "Zn", "Zn", "Zn", "Zn", "Zn", "Cu", "Cu", "Cu", "Cu", "Cu", "Zn", "Zn", "Zn", "Zn", "Zn", "Cu", "Cu", "Cu", "Cu", "Cu"], "positions_angstrom": [[-1.596, 4.788, 5.5], [-1.596, 7.981, 5.5], [-1.596, 11.174, 5.5], [-4.789, 7.981, 5.5], [1.596, 4.788, 5.5], [1.596, 7.981, 5.5], [0.0, 9.578, 5.663], [-3.192, 6.385, 5.663], [-3.192, 9.578, 5.663], [-3.192, 12.77, 5.663], [0.0, 3.192, 5.663], [0.0, 6.385, 5.663], [-3.193, 3.193, 7.816], [-3.193, 6.385, 7.816], [-3.193, 9.578, 7.816], [0.0, 0.0, 7.816], [-0.0, 3.193, 7.816], [-0.0, 6.385, 7.816], [-1.596, 4.789, 7.816], [-1.596, 7.982, 7.816], [-4.789, 4.789, 7.816], [-4.789, 7.982, 7.816], [1.596, 4.789, 7.816], [-1.596, 1.596, 7.816], [-1.592, 4.791, 10.192], [-1.595, 7.983, 10.194], [-4.791, 4.79, 10.195], [-4.794, 7.982, 10.192], [1.595, 4.786, 10.191], [-1.595, 1.602, 10.19], [-3.201, 3.198, 10.082], [-3.196, 6.384, 10.077], [-3.19, 9.576, 10.081], [-0.001, -0.004, 10.073], [-0.004, 3.194, 10.07], [-0.005, 6.388, 10.074], [-0.001, 9.592, 12.254], [-3.195, 6.384, 12.244], [-3.193, 9.564, 12.254], [3.186, 6.378, 12.261], [-0.002, 3.195, 12.291], [0.006, 6.392, 12.257], [-1.591, 4.843, 12.483], [-1.594, 8.0, 12.521], [-1.602, 11.149, 12.535], [-4.797, 7.935, 12.469], [1.616, 4.778, 12.47], [1.568, 7.998, 12.465], [-3.492, 13.423, 15.017], [-5.437, 17.179, 15.225], [-7.367, 21.029, 15.233], [-2.912, 18.401, 15.061], [-7.981, 15.907, 15.16], [-3.824, 10.874, 15.161], [-5.767, 14.575, 15.17], [-7.716, 18.434, 15.192], [-3.189, 15.922, 14.507], [-5.089, 19.771, 15.168], [-8.912, 17.68, 17.264], [-4.353, 15.227, 17.129], [-6.346, 18.995, 17.234], [-1.927, 16.404, 17.144], [-6.977, 13.901, 17.252], [-4.733, 12.619, 17.181], [-6.627, 16.399, 17.269], [-2.214, 13.792, 17.278], [-4.082, 17.764, 17.291], [-6.036, 21.54, 17.266], [-3.611, 13.522, 19.31], [-5.527, 17.354, 19.31], [-7.442, 21.185, 19.31], [-2.972, 18.631, 19.31], [-8.081, 16.077, 19.31], [-3.93, 10.968, 19.31], [-5.846, 14.8, 19.31], [-7.762, 18.631, 19.31], [-3.292, 16.077, 19.31], [-5.208, 19.908, 19.31], [-9.038, 17.992, 21.365], [-4.569, 15.438, 21.365], [-6.484, 19.269, 21.365], [-2.015, 16.715, 21.365], [-7.123, 14.161, 21.365], [-4.888, 12.884, 21.365], [-6.804, 16.715, 21.365], [-2.334, 14.161, 21.365], [-4.25, 17.992, 21.365], [-6.165, 21.823, 21.365]]}, "structure_relaxed_by_DFT": {"cell_angstrom": [[3.193, 6.385, 0.0], [-6.385, 6.385, 0.0], [0.0, 0.0, 26.865]], "elements": ["N", "N", "N", "N", "N", "N", "Hf", "Hf", "Hf", "Hf", "Hf", "Hf", "N", "N", "N", "N", "N", "N", "Hf", "Hf", "Hf", "Hf", "Hf", "Hf", "N", "N", "N", "N", "N", "N", "Hf", "Hf", "Hf", "Hf", "Hf", "Hf", "N", "N", "N", "N", "N", "N", "Hf", "Hf", "Hf", "Hf", "Hf", "Hf", "Zn", "Zn", "Zn", "Zn", "Zn", "Cu", "Cu", "Cu", "Cu", "Cu", "Zn", "Zn", "Zn", "Zn", "Zn", "Cu", "Cu", "Cu", "Cu", "Cu", "Zn", "Zn", "Zn", "Zn", "Zn", "Cu", "Cu", "Cu", "Cu", "Cu", "Zn", "Zn", "Zn", "Zn", "Zn", "Cu", "Cu", "Cu", "Cu", "Cu"], "positions_angstrom": [[-1.596, 4.788, 5.5], [-1.596, 7.981, 5.5], [-1.596, 11.174, 5.5], [-4.789, 7.981, 5.5], [1.596, 4.788, 5.5], [1.596, 7.981, 5.5], [0.0, 9.578, 5.663], [-3.192, 6.385, 5.663], [-3.192, 9.578, 5.663], [-3.192, 12.77, 5.663], [0.0, 3.192, 5.663], [0.0, 6.385, 5.663], [-3.193, 3.193, 7.816], [-3.193, 6.385, 7.816], [-3.193, 9.578, 7.816], [0.0, 0.0, 7.816], [0.0, 3.193, 7.816], [0.0, 6.385, 7.816], [-1.596, 4.789, 7.816], [-1.596, 7.982, 7.816], [-4.789, 4.789, 7.816], [-4.789, 7.982, 7.816], [1.596, 4.789, 7.816], [-1.596, 1.596, 7.816], [-1.594, 4.791, 10.17], [-1.594, 7.981, 10.169], [-4.793, 4.789, 10.169], [-4.791, 7.98, 10.172], [1.597, 4.784, 10.172], [-1.598, 1.601, 10.172], [-3.199, 3.197, 10.053], [-3.193, 6.385, 10.05], [-3.186, 9.574, 10.052], [0.0, -0.002, 10.048], [-0.001, 3.192, 10.052], [-0.001, 6.388, 10.046], [0.001, 9.589, 12.223], [-3.195, 6.385, 12.2], [-3.195, 9.569, 12.222], [3.181, 6.394, 12.228], [-0.001, 3.191, 12.255], [0.011, 6.377, 12.226], [-1.605, 4.828, 12.457], [-1.589, 7.996, 12.494], [-1.602, 11.155, 12.5], [-4.782, 7.946, 12.455], [1.609, 4.781, 12.446], [1.579, 7.99, 12.452], [-3.484, 13.385, 14.991], [-5.417, 17.24, 15.179], [-7.399, 20.997, 15.186], [-2.936, 18.508, 14.993], [-7.997, 15.923, 15.088], [-3.908, 10.842, 15.094], [-5.706, 14.662, 15.096], [-7.719, 18.427, 15.102], [-3.195, 15.954, 14.497], [-5.124, 19.816, 15.08], [-8.899, 17.644, 17.156], [-4.345, 15.212, 17.08], [-6.328, 18.967, 17.135], [-1.915, 16.371, 17.086], [-6.96, 13.884, 17.138], [-4.721, 12.592, 17.122], [-6.621, 16.379, 17.168], [-2.204, 13.757, 17.209], [-4.05, 17.747, 17.213], [-6.018, 21.508, 17.171], [-3.611, 13.529, 19.201], [-5.526, 17.36, 19.201], [-7.442, 21.191, 19.201], [-2.972, 18.637, 19.201], [-8.08, 16.083, 19.201], [-3.93, 10.975, 19.201], [-5.846, 14.806, 19.201], [-7.761, 18.637, 19.201], [-3.292, 16.083, 19.201], [-5.207, 19.914, 19.201], [-9.038, 17.998, 21.256], [-4.568, 15.444, 21.256], [-6.484, 19.275, 21.256], [-2.014, 16.721, 21.256], [-7.123, 14.167, 21.256], [-4.888, 12.89, 21.256], [-6.803, 16.721, 21.256], [-2.334, 14.167, 21.256], [-4.249, 17.998, 21.256], [-6.165, 21.829, 21.256]]}, "run_times": ["search of a film's placings with PET-MAD (88 atoms): 48 s on 16 vCPUs (AMD EPYC).", "r²SCAN+rVV10 relaxation of a slab, 5 runs (40 to 88 atoms): 85 to 352 s each on 16 vCPUs (AMD EPYC, Intel Xeon)."]}